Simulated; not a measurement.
{"formula": "Rh2Au2Zn3", "space_group": "R-3m", "property": "plasma frequency and Fermi velocity", "method": {"name": "r²SCAN", "program": "The DFT code and BoltzTraP2 26.3.1", "known_error": "In our tests on 28 metals, its plasma frequencies missed the measured ones by 13% in the median and were mostly too high, most of all in the magnets Fe and FeSn, at 1.7 and 2.6 times the measured."}, "notes": ["BoltzTraP2 interpolated the bands from 213 irreducible k-points. The sums over the Fermi surface are at 300 K, without spin–orbit coupling. The plasma frequency is Drude's, unscreened. All electrons are taken to have one mean free path λ, which isn't calculated. Correlations that make electrons heavier are left out."], "values": {"plasma_frequency_eV": 5.23, "rms_fermi_velocity_1e5_m_per_s": 8.28, "resistivity_times_mean_free_path_1e-16_ohm_m2": 15.6, "lowest_plasma_frequency_eV": 5.15, "highest_plasma_frequency_eV": 5.28, "resistivity_times_mean_free_path_along_best_axis_1e-16_ohm_m2": 15.6, "resistivity_times_mean_free_path_along_worst_axis_1e-16_ohm_m2": 15.6}, "structure": {"cell": {"a": 4.222, "c": 20.684}, "sites": [["Rh", "6c", 0, 0, 0.3786], ["Au", "6c", 0, 0, 0.1287], ["Zn", "3a", 0, 0, 0], ["Zn", "6c", 0, 0, 0.2552]], "relaxed_in": "r²SCAN", "starting_structure": "a calculated one from the Alexandria database"}, "ground_state": {"method": "r²SCAN", "program": "dft", "energy_above_hull_meV_per_atom": 96, "magnetic_order": "none"}, "notes_on_the_results": {"notes": ["The plasma frequency is 5.28 eV in the ab plane and 5.15 along c, with a root mean square of 5.23. On their own k-mesh, these sums have 0.23 states per eV and atom at the Fermi level."]}, "run_times": {"this_property": ["r²SCAN single point with band energies, 2 runs (7 atoms, 500 k-points): 35 s (bands at 98 k-points) and 38 s (bands at 213 k-points) on 4 vCPUs (Intel Xeon).", "r²SCAN single point with band energies (7 atoms, 500 k-points, bands at 320 k-points): 7 s on 16 vCPUs (AMD EPYC).", "BoltzTraP2, band interpolation and Boltzmann transport, 2 runs (7 atoms, 5 bands): 12 s (98 irreducible k-points) and 12 s (213 irreducible k-points) on 4 vCPUs (AMD EPYC).", "Together these used 8.3 vCPU-minutes."]}}